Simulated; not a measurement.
{"formula": "YZr2Al6", "space_group": "P6/mmm", "property": "orbital make-up of the electronic states", "method": {"name": "r²SCAN, with Löwdin's projections of the states", "program": "our DFT code", "known_error": "In our tests on 61 crystals, our DFT code and VASP agreed within 0.05 eV on a centre and 1 point on a share nine times in ten, but another choice of orbitals often changes a share by 10 to 60% of itself, and typically moves a centre by 0.1 eV, or by 0.3 for an early metal's d and 0.7 for a metal's p."}, "notes": ["Our DFT code projects the states on free atoms' orbitals, made orthogonal by Löwdin's method, and our own script averages over energy, so counts and shares are approximate.", "A shell's centre is the mean energy of the middle 80% of its filled states, over all its element's atoms, and its marks are the means around their 10% and 90% points. Its count includes its share of the bonds, so a formally empty shell has one too.", "Energies are from the Fermi level, and states are counted down to −17 eV. A shell may have gaps between its marks, so its centre is a mean and needn't be a level. Weight in a distant band can pull a mark far out, and the centre too.", "Densities of states are of both spins, and are converged to about 5%, except beside narrow peaks and in dips. Those at the Fermi level are averaged over about 0.1 eV, so beside a steep edge they take in its tail.", "The rest of the states lies in shells that aren't named, such as most elements' outer s, or in no orbital, as between the atoms. Most metals' empty p shells aren't projected on, so their neighbours' counts and shares take in part of that weight.", "The d shell of Y is wide enough to take in part of the neighbours' states, so its weight in the filled states and at the Fermi level can be too high."], "values": {"filled_shells": {"Y 4d": {"electrons_per_atom": 2.5, "centre_eV": -2.45, "lower_mark_eV": -6.2, "upper_mark_eV": -0.5}, "Zr 4d": {"electrons_per_atom": 3.3, "centre_eV": -2.24, "lower_mark_eV": -5.6, "upper_mark_eV": -0.5}, "Al 3p": {"electrons_per_atom": 2.2, "centre_eV": -3.41, "lower_mark_eV": -7.0, "upper_mark_eV": -1.2}}, "states_at_the_fermi_level_per_eV_per_atom": 0.31, "mean_states_per_eV_per_atom_in_ranges_from_the_fermi_level": {"−1.5 to 0 eV": 0.39, "−0.3 to 0 eV": 0.3, "0 to 0.3 eV": 0.34, "0 to 1.5 eV": 0.58}, "shares_at_the_fermi_level_percent": {"Zr 4d": 52, "Al 3p": 26, "Y 4d": 14, "the rest": 8}, "states_at_the_fermi_level_per_eV_per_atom_of_its_element": {"Y 4d": 0.41, "Zr 4d": 0.73, "Al 3p": 0.12}}, "structure": {"cell": {"a": 7.693, "c": 3.305}, "sites": [["Y", "1a", 0, 0, 0], ["Zr", "2c", "1/3", "2/3", 0], ["Al", "6k", 0.3364, 0, 0.5]], "relaxed_in": "r²SCAN", "starting_structure": "a calculated one from the Alexandria database"}, "ground_state": {"method": "r²SCAN", "program": "our DFT code", "energy_above_hull_meV_per_atom": 103, "magnetic_order": "none"}, "notes_on_the_results": {"notes": ["Within 1.5 eV of the Fermi level the density of states, per eV and atom and averaged over about 0.1 eV, is highest (0.92) at +1.30 eV. Within 1.5 eV of the Fermi level it is lowest (0.29) at −0.30 eV."]}, "run_times": {"this_property": ["Our DFT code, r²SCAN single point with density of states (9 atoms, 396 k-points, 2,000-point k-mesh for the density of states): 8 s on 16 vCPUs (AMD EPYC)."]}}